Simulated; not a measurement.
{"formula": "CdZnO2", "space_group": "P3m1", "property": "relaxed structure and formation energy", "method": {"name": "r²SCAN", "program": "dft", "known_error": "On oxides and halides in our tests, it missed measured formation enthalpies by 0.07 eV per atom and volumes by 1% on average. Its competing phases and elements may have used any of our builds. Put on one zero, their energies agreed within 0.13 meV per atom in nine of ten, but about one magnetic run in fifty ended in another state."}, "notes": ["A learned potential took the relaxation's first steps, and DFT finished it. No distortion of lower symmetry was looked for, except any that an order of spins or orbitals brings, so the crystal may be unstable against one.", "The hull is built from a list of measured and predicted phases of these elements, in the same method. Most of those were relaxed by a learned potential and then loosely by DFT, which in a few left the potential's cell as it was.", "A label such as O1 counts that element's sites, in the structure's order.", "The formation energy is relative to hcp Cd, hcp Zn and O₂ molecules.", "The relaxed crystal is itself among the listed phases, one from the Materials Project.", "The gap of an oxide of Zn, Cd, In or tetravalent Sn in r²SCAN is often half the real one."], "caution": "Some of these results are doubtful; see the notes after them.", "values": {"formation_energy_eV_per_atom": -1.354, "energy_above_hull_meV_per_atom": 92, "cohesive_energy_eV_per_atom": 3.41, "band_gap_eV": 0.43, "gap_is_direct": true, "least_direct_gap_eV": 0.43, "density_g_per_cm3": 6.26, "volume_Å3_per_atom": 13.91, "magnetic_order": "none", "dimensions_of_bonding": 3, "is_polar": true, "nearest_neighbours_Å": {"Zn–O": 1.94, "Cd–O": 2.16}, "neighbours": {"Cd": "4 O (3 at 2.16 and 1 at 2.20 Å) [CdO₄ tetrahedron, angles 103 to 115°]", "Zn": "4 O (1 at 1.94 and 3 at 2.03 Å) [ZnO₄ tetrahedron, angles 106 to 112°]", "O1": "3 Zn at 2.03 Å and 1 Cd at 2.20 Å", "O2": "1 Zn at 1.94 Å and 3 Cd at 2.16 Å"}, "shortest_distances_of_other_pairs_Å": {"Cd–Cd": 3.38, "Zn–Zn": 3.38, "Cd–Zn": 3.39}, "lowest_mixture_of_other_formulas": [{"formula": "CdO", "space_group": "Fm-3m", "share_of_atoms": 0.5, "formation_energy_eV_per_atom": -1.257, "structure_is_from": "the Materials Project"}, {"formula": "ZnO", "space_group": "P6_3mc", "share_of_atoms": 0.5, "formation_energy_eV_per_atom": -1.636, "structure_is_from": "the Materials Project"}], "energy_above_that_mixture_meV_per_atom": 92}, "structure": {"cell": {"a": 3.381, "c": 5.623}, "sites": [["Cd", "1a", 0, 0, 0], ["Zn", "1b", "1/3", "2/3", 0.4928], ["O", "1a", 0, 0, 0.391], ["O", "1b", "1/3", "2/3", 0.8371]], "relaxed_in": "r²SCAN", "before_relaxation": {"source": "a calculated one from the Materials Project", "space_group": "P3m1", "cell": {"a": 3.446, "c": 5.705}, "sites": [["Cd", "1a", 0, 0, 0], ["Zn", "1b", "1/3", "2/3", 0.4935], ["O", "1a", 0, 0, 0.3924], ["O", "1b", "1/3", "2/3", 0.8398]]}}, "notes_on_the_results": {"notes": ["With a gap as narrow as this crystal's, r²SCAN can put the wrong valley lowest, as it does in Ge.", "Through its 4 O, Cd shares corners with 6 Cd (Cd–O–Cd 103°) and 6 Zn. Through its 4 O, Zn shares corners with 6 Cd and 6 Zn (Zn–O–Zn 112°).", "Another structure of this formula, one from Alexandria in space group Pna2_1, lies 51 meV per atom below the crystal. That structure has a formation energy of −1.405 eV per atom and 13.8 Å³ per atom, and is listed with 16 atoms in its primitive cell. On its own mesh of k-points, that structure's gap is 0.5 eV in r²SCAN (a full calculation, which looks between those k-points, may find it up to 1 eV narrower, or closed).", "No moments survive from a start with parallel spins.", "The band gap is direct, at Γ."]}, "run_times": {"relaxation_and_ground_state": ["r²SCAN single point, 3 runs (4 atoms): from 6 s (847 k-points) to 10 s (196 k-points, spin-polarised) on 4 vCPUs (AMD EPYC), summing to 25 s.", "r²SCAN relaxation (4 atoms, 375 k-points, 5 steps): 7 s on 4 vCPUs (AMD EPYC).", "r²SCAN single point with band energies, 2 runs (4 atoms, 450 k-points): 6 s (bands at 3 k-points) and 13 s (bands at 258 k-points) on 4 vCPUs (AMD EPYC).", "Together these used 3.4 vCPU-minutes."]}}